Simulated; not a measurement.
{"formula": "Ba3Zn2Ga3", "space_group": "C2/m", "property": "Bader charges", "method": {"name": "r²SCAN, with Bader's analysis of the density", "program": "our DFT code", "known_error": "In our tests on over 100 crystals, our DFT code's and VASP's mean charges of an element differed by 0.01 e in the median, and by about 0.3 e at most, in perchlorates, where our DFT code's match a calculation with all the electrons."}, "notes": ["Sites are numbered by element in the order of the structure's list, and are given only where an element's atoms differ by 0.05 e or more.", "A Bader charge is not an oxidation state: in a salt it's usually smaller, and in an alloy it also counts how the atoms share the space.", "Our own script averages the atoms' charges, and gives any maximum of the density on a bond between two like atoms of a non-metal or metalloid to those atoms.", "Electrons between the atoms, as in an electride, count as an atom's unless the density has a maximum there."], "values": {"mean_charges_e": {"Ba": 1.16, "Zn": -0.41, "Ga": -0.88}, "charges_of_unlike_sites_e": {"Ga1": -1.12, "Ga2": -0.76}, "mean_basin_volumes_Å3": {"Ba": 30.9, "Zn": 22.2, "Ga": 34.1}}, "structure": {"cell": {"a": 18.792, "b": 4.267, "c": 6.017, "beta": 97.12}, "sites": [["Ba", "2a", 0, 0, 0], ["Ba", "4i", 0.1462, 0, 0.5482], ["Zn", "4i", 0.2243, 0, 0.0771], ["Ga", "2d", 0, 0.5, 0.5], ["Ga", "4i", 0.3501, 0, 0.9353]], "relaxed_in": "r²SCAN", "starting_structure": "a calculated one from the Alexandria database"}, "ground_state": {"method": "r²SCAN", "program": "our DFT code", "energy_above_hull_meV_per_atom": 83, "magnetic_order": "none"}, "run_times": {"this_property": ["Our DFT code, r²SCAN single point with Bader charges (8 atoms, 384 k-points): 7 s on 16 vCPUs (AMD EPYC)."]}}